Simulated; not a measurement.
{"material": "amorphous SiO₂/largely crystalline HfO₂ with an oxide layer of 75% Gd and 25% Th", "family": "dipole layers between amorphous silica and largely crystalline hafnia", "design": {"dopant": "Gd", "codopant": "Th", "share": 25}, "added_cations_1e14_per_cm2": {"Gd": 5.44, "Th": 1.81}, "method": "Learned potentials made this structure. NEP89 quenched the two films, and PET-MAD relaxed them, and then, with every mass set to 25 u, melted the middle of the stack at 5000 K, held it at 3200 K for 4.5 ps, cooled it to 1400 K in 9 ps and then to 100 K, and relaxed it. r²SCAN in VASP at 420 eV (PAW, Γ point, dipole correction) then relaxed it for up to 12 steps, towards 0.12 eV/Å. Atoms tagged 0 stayed where the potentials put them, and those tagged 2 moved as one body. A threshold shift is the vacuum step of a blank, which is the same stack with a layer of HfO₂, less this stack's. The learned potential is poor for open 4f shells, so it melted Y in place of Gd, and only the DFT relaxation tells the two apart. There Gd is trivalent, with its 4f electrons held in the core, so their levels are left out of the gap. Our DFT code has no PAW file of Eu, Gd or Yb with 4f in the core, so VASP calculated these cells. The undoped ones are our DFT code's.", "check_against_measurements": "This method missed its check: for six elements, differences between mean shifts were 0.32 V off, where 0.25 was allowed and predicting no change gives 0.44. That supports a large change's direction, and not its size. The other quantities are unchecked. Measured with Gd alone, in other stacks: about −0.35 V from a cap of unknown dose, though +0.11 V without the gate's silicon overlayer (Caraveo-Frescas et al., Applied Physics Letters, 2012). No measured shift was compared for Th.", "limits": "There is no silicon channel, gate metal or fixed charge, and the layer was put at the interface by hand. The potentials have no explicit long-range electrostatics. PET-MAD's energies favour large dipoles more than r²SCAN's do, so it probably exaggerates differences between layers. The slab's free faces can set its gap. The melt's height is fixed by an assumed volume for each oxide, which the added thickness mostly repeats.", "note": "This is one small glass. Its step scatters from glass to glass by 0.6 to 1.2 V, depending on the layer, so only the mean of many is a prediction. A state's shares are of its weight inside VASP's PAW spheres, and another division would give other shares.", "zero_of_the_shifts": "The blank only adds HfO₂ to HfO₂, which should shift nothing, yet its vacuum step lies 0.26 ± 0.05 V from that of the stack with no layer, for an unknown cause. So the zero of these shifts is unsure by about that much, and those from the blank were mostly more negative than the measured ones.", "threshold_shift_of_all_cells_V": {"mean": -0.355, "standard_error": 0.073, "cells": 128, "mean_from_the_stack_with_no_layer": -0.09}, "r2SCAN": {"vacuum_step_hafnia_less_silica_eV": -0.371, "slab_gap_eV": 4.035, "highest_filled_state_shares": {"Si": 0.01, "O": 0.92, "Hf": 0.0, "Gd": 0.04, "Th": 0.03}, "lowest_empty_state_shares": {"Si": 0.0, "O": 0.17, "Hf": 0.82, "Gd": 0.01, "Th": 0.01}, "threshold_shift_V": -0.026, "largest_force_left_eV_per_angstrom": 0.094, "dopants": {"Gd": {"effective_coordination_number": 6.01, "oxygen_bond_angstrom": 2.341, "share_of_its_oxygens_on_Si": 0.52, "share_of_its_oxygens_on_Hf": 0.52}, "Th": {"effective_coordination_number": 6.27, "oxygen_bond_angstrom": 2.397, "share_of_its_oxygens_on_Si": 0.5, "share_of_its_oxygens_on_Hf": 0.42}}, "Si_O_Si_bridges": 41, "oxygens_on_one_Si": 15, "O_O_bonds": 0}, "structure_from_the_learned_potentials": {"cell_angstrom": [10.5, 10.5, 30.0], "elements": "Si O O Si Si Si Si O O Si Si O Si O O O O O O Si O O Si O O O O Si O Si O Si O O O O O O Si O O O Si O Si O Si Si O Si O Si Si O O Si O O O O O O O Si O Si O O O O O O O O O O Hf O O O O O O Hf Hf O Hf Hf Hf Hf O Hf O O Hf Hf Hf O O O O O O Hf Hf O O O O O O O Hf O O Hf O O O O O Hf O Hf O O O O O O O Hf O Hf O Hf Hf O O O Hf O Hf Hf Gd O O O O Gd O O O O O Th Gd Gd Th O O Gd O Gd O", "tags": "111001111100101010001101100110101000101010111000011100101001101101110101111211211211111112111211211121221121112122111221211122121221121121112211111111111111111111111", "positions_angstrom": [[1.065, 3.613, 15.499], [5.685, 4.853, 13.27], [1.204, 7.074, 12.808], [3.596, 3.694, 6.562], [5.059, 10.08, 8.382], [7.804, 2.379, 12.208], [2.419, 6.935, 11.735], [8.343, 0.87, 11.715], [1.263, 4.731, 14.365], [1.296, 0.299, 12.423], [6.963, 6.134, 8.15], [6.933, 4.547, 8.44], [9.129, 10.126, 11.013], [4.485, 0.013, 5.172], [6.47, 2.005, 13.07], [4.47, 0.942, 7.686], [0.994, 1.846, 12.036], [0.477, 1.61, 7.829], [4.698, 9.013, 7.235], [1.615, 8.083, 7.021], [3.137, 8.256, 11.262], [10.281, 5.779, 9.292], [4.222, 6.594, 6.515], [8.742, 3.195, 13.261], [7.777, 3.318, 10.854], [10.227, 4.294, 7.172], [6.672, 10.283, 8.549], [3.968, 9.636, 11.35], [3.116, 3.169, 13.027], [5.058, 1.201, 6.169], [5.18, 9.702, 12.358], [3.952, 9.093, 5.771], [9.79, 10.463, 9.594], [4.401, 7.62, 5.235], [2.312, 8.982, 5.812], [0.42, 6.954, 6.949], [0.969, 4.265, 11.493], [8.428, 6.353, 7.447], [4.352, 3.541, 9.7], [5.656, 6.439, 7.258], [0.314, 4.584, 16.724], [4.059, 3.789, 8.11], [2.122, 3.004, 11.798], [4.821, 4.874, 10.577], [7.13, 3.197, 9.356], [4.502, 2.638, 5.718], [7.608, 0.792, 7.65], [0.862, 3.185, 7.646], [8.03, 2.126, 8.521], [7.586, 7.214, 11.005], [0.001, 9.846, 11.909], [1.016, 5.028, 10.012], [9.959, 5.845, 7.688], [2.048, 3.235, 6.546], [8.196, 8.789, 11.176], [10.395, 0.1, 8.083], [7.044, 7.07, 9.467], [1.39, 3.783, 9.073], [3.802, 5.15, 5.914], [4.395, 9.871, 9.803], [3.13, 2.857, 10.515], [8.996, 0.065, 7.221], [2.286, 3.957, 18.089], [5.112, 5.651, 11.996], [0.916, 9.347, 7.822], [9.769, 5.972, 16.352], [5.658, 2.58, 9.668], [6.157, 6.915, 11.826], [6.688, 1.162, 6.334], [2.092, 6.18, 10.329], [2.917, 7.122, 7.43], [8.724, 6.194, 11.447], [9.161, 10.086, 20.422], [2.563, 6.617, 17.286], [6.162, 0.142, 18.01], [6.789, 0.245, 24.828], [8.127, 10.018, 16.67], [6.522, 6.154, 18.968], [8.719, 6.022, 23.188], [10.245, 6.652, 17.909], [1.496, 0.731, 20.506], [9.983, 3.981, 22.446], [2.367, 9.041, 16.136], [5.213, 6.986, 20.21], [10.488, 3.736, 18.691], [7.39, 1.408, 16.037], [2.97, 2.18, 18.846], [3.096, 9.401, 19.686], [0.287, 2.361, 21.592], [5.317, 5.822, 23.697], [6.661, 8.442, 20.785], [5.628, 2.18, 21.803], [6.644, 8.974, 15.793], [3.63, 9.413, 23.656], [7.207, 10.219, 19.807], [10.335, 5.867, 21.812], [7.656, 7.6, 22.482], [8.203, 6.396, 16.844], [1.449, 3.539, 20.261], [6.652, 1.819, 19.976], [6.702, 4.823, 24.672], [0.978, 1.823, 17.994], [0.422, 7.523, 22.952], [5.549, 9.864, 23.637], [1.109, 8.068, 17.354], [4.037, 0.008, 20.953], [7.463, 2.688, 22.738], [3.414, 7.846, 21.172], [1.134, 8.944, 19.218], [8.019, 8.716, 18.412], [2.041, 2.485, 22.572], [3.215, 0.306, 18.119], [2.794, 0.557, 22.4], [6.115, 7.892, 23.808], [4.734, 0.689, 15.132], [8.394, 6.838, 18.917], [9.693, 5.192, 19.906], [6.435, 0.277, 22.02], [4.675, 4.109, 22.674], [3.953, 5.359, 19.921], [3.563, 6.553, 24.2], [3.039, 4.175, 21.494], [4.457, 8.3, 18.745], [6.751, 2.185, 17.97], [8.598, 9.279, 23.099], [9.942, 0.813, 22.543], [1.231, 10.362, 13.96], [8.954, 2.409, 24.777], [6.148, 6.196, 21.9], [1.89, 5.648, 22.165], [4.51, 1.299, 23.224], [8.43, 3.096, 15.468], [8.534, 3.354, 17.586], [8.231, 0.938, 23.658], [8.731, 10.058, 14.707], [10.201, 9.272, 21.957], [8.356, 4.064, 23.873], [9.207, 7.486, 20.983], [9.771, 2.25, 19.872], [4.001, 2.58, 20.559], [2.513, 7.68, 22.955], [1.508, 9.612, 22.704], [3.777, 5.078, 17.805], [10.4, 0.377, 18.979], [1.491, 0.666, 15.962], [6.614, 3.946, 15.606], [4.072, 4.966, 15.808], [0.213, 7.153, 15.567], [10.441, 2.423, 15.354], [2.749, 6.548, 14.921], [8.488, 0.767, 18.318], [8.339, 7.243, 13.877], [2.408, 2.703, 15.734], [4.665, 7.523, 15.14], [9.097, 5.055, 15.076], [6.642, 6.43, 14.998], [4.628, 9.418, 16.604], [10.012, 8.603, 13.876], [4.669, 2.983, 14.622], [4.779, 2.98, 17.912], [10.354, 9.861, 17.063], [9.856, 5.24, 13.005], [2.746, 0.141, 11.751], [6.455, 10.405, 13.898], [3.61, 6.139, 12.561]]}, "structure_after_r2SCAN": {"cell_angstrom": [10.5, 10.5, 30.0], "elements": "Si O O Si Si Si Si O O Si Si O Si O O O O O O Si O O Si O O O O Si O Si O Si O O O O O O Si O O O Si O Si O Si Si O Si O Si Si O O Si O O O O O O O Si O Si O O O O O O O O O O Hf O O O O O O Hf Hf O Hf Hf Hf Hf O Hf O O Hf Hf Hf O O O O O O Hf Hf O O O O O O O Hf O O Hf O O O O O Hf O Hf O O O O O O O Hf O Hf O Hf Hf O O O Hf O Hf Hf Gd O O O O Gd O O O O O Th Gd Gd Th O O Gd O Gd O", "tags": "111001111100101010001101100110101000101010111000011100101001101101110101111211211211111112111211211121221121112122111221211122121221121121112211111111111111111111111", "positions_angstrom": [[1.188, 3.557, 15.45], [5.764, 4.845, 13.249], [1.225, 7.01, 12.752], [3.596, 3.694, 6.562], [5.059, 10.08, 8.382], [7.836, 2.362, 12.196], [2.46, 6.91, 11.708], [8.364, 0.85, 11.715], [1.364, 4.693, 14.336], [1.348, 0.336, 12.381], [6.963, 6.134, 8.15], [6.933, 4.547, 8.44], [9.164, 10.115, 11.017], [4.485, 0.013, 5.172], [6.499, 1.985, 13.051], [4.47, 0.942, 7.686], [1.038, 1.897, 12.068], [0.477, 1.61, 7.829], [4.698, 9.013, 7.235], [1.615, 8.083, 7.021], [3.115, 8.284, 11.319], [10.326, 5.8, 9.283], [4.222, 6.594, 6.515], [8.798, 3.143, 13.249], [7.786, 3.304, 10.852], [10.227, 4.294, 7.172], [6.672, 10.283, 8.549], [3.966, 9.646, 11.322], [3.222, 3.181, 13.011], [5.058, 1.201, 6.169], [5.194, 9.714, 12.307], [3.952, 9.093, 5.771], [9.797, 10.46, 9.59], [4.401, 7.62, 5.235], [2.312, 8.982, 5.812], [0.42, 6.954, 6.949], [1.042, 4.3, 11.486], [8.428, 6.353, 7.447], [4.374, 3.551, 9.695], [5.656, 6.439, 7.258], [0.466, 4.509, 16.711], [4.059, 3.789, 8.11], [2.182, 3.045, 11.817], [4.889, 4.875, 10.562], [7.134, 3.197, 9.356], [4.502, 2.638, 5.718], [7.608, 0.792, 7.65], [0.862, 3.185, 7.646], [8.03, 2.126, 8.521], [7.608, 7.212, 10.976], [0.049, 9.88, 11.895], [1.064, 5.044, 9.995], [9.959, 5.845, 7.688], [2.048, 3.235, 6.546], [8.232, 8.779, 11.186], [10.395, 0.1, 8.083], [7.03, 7.098, 9.446], [1.39, 3.783, 9.073], [3.802, 5.15, 5.914], [4.383, 9.815, 9.773], [3.146, 2.889, 10.502], [8.996, 0.065, 7.221], [2.457, 3.861, 18.045], [5.171, 5.648, 11.986], [0.916, 9.347, 7.822], [9.911, 5.879, 16.344], [5.665, 2.569, 9.654], [6.192, 6.93, 11.816], [6.688, 1.162, 6.334], [2.166, 6.181, 10.281], [2.917, 7.122, 7.43], [8.724, 6.153, 11.359], [9.332, 10.002, 20.346], [2.697, 6.532, 17.322], [6.333, 0.055, 17.975], [6.958, 0.168, 24.732], [8.273, 9.949, 16.619], [6.646, 6.095, 18.878], [8.888, 5.944, 23.092], [10.384, 6.581, 17.901], [1.687, 0.679, 20.412], [10.152, 3.904, 22.35], [2.48, 8.853, 16.033], [5.366, 6.916, 20.144], [10.625, 3.642, 18.649], [7.508, 1.331, 15.995], [3.096, 2.093, 18.805], [3.248, 9.32, 19.614], [0.456, 2.288, 21.52], [5.486, 5.744, 23.601], [6.832, 8.355, 20.697], [5.792, 2.11, 21.715], [6.819, 8.873, 15.755], [3.799, 9.336, 23.56], [7.383, 10.148, 19.747], [10.498, 5.787, 21.733], [7.825, 7.522, 22.385], [8.349, 6.319, 16.83], [1.6, 3.462, 20.193], [6.812, 1.741, 19.912], [6.87, 4.746, 24.575], [1.114, 1.756, 17.941], [0.59, 7.445, 22.856], [5.718, 9.787, 23.541], [1.234, 7.974, 17.336], [4.206, -0.084, 20.868], [7.632, 2.611, 22.642], [3.586, 7.772, 21.093], [1.291, 8.869, 19.18], [8.187, 8.64, 18.352], [2.21, 2.407, 22.476], [3.318, 0.213, 18.038], [2.962, 0.479, 22.304], [6.284, 7.815, 23.712], [4.815, 0.613, 15.112], [8.524, 6.77, 18.868], [9.808, 5.094, 19.849], [6.604, 0.2, 21.924], [4.844, 4.031, 22.578], [4.123, 5.281, 19.879], [3.732, 6.476, 24.103], [3.197, 4.086, 21.427], [4.614, 8.228, 18.693], [6.89, 2.091, 17.92], [8.767, 9.202, 23.003], [10.111, 0.736, 22.447], [1.38, 10.347, 13.901], [9.123, 2.331, 24.681], [6.306, 6.128, 21.807], [2.059, 5.57, 22.069], [4.679, 1.222, 23.128], [8.566, 3.004, 15.432], [8.685, 3.252, 17.533], [8.4, 0.86, 23.562], [8.857, 10.019, 14.672], [10.372, 9.19, 21.872], [8.524, 3.987, 23.776], [9.373, 7.409, 20.912], [9.928, 2.156, 19.819], [4.154, 2.494, 20.493], [2.682, 7.603, 22.859], [1.677, 9.534, 22.608], [3.927, 5.0, 17.788], [10.542, 0.312, 18.904], [1.734, 0.578, 15.93], [6.753, 3.878, 15.559], [4.263, 4.944, 15.808], [0.345, 7.064, 15.568], [10.572, 2.363, 15.308], [2.868, 6.531, 14.914], [8.645, 0.69, 18.253], [8.523, 7.11, 13.843], [2.555, 2.678, 15.683], [4.836, 7.46, 15.094], [9.221, 4.95, 15.098], [6.772, 6.328, 14.998], [4.778, 9.308, 16.557], [10.181, 8.554, 13.879], [4.789, 2.939, 14.625], [4.922, 2.869, 17.864], [10.513, 9.772, 17.017], [9.887, 5.249, 12.984], [2.76, 0.199, 11.627], [6.548, 10.335, 13.846], [3.666, 6.128, 12.525]]}, "run_times": ["melt and quench of 2 cells with the learned potential PET-MAD, 64 runs (165 atoms): 2,091 to 6,829 s each on 4 vCPUs (AMD EPYC, Intel Xeon).", "r²SCAN relaxation in VASP, 128 runs (165 atoms): 1,042 to 4,880 s each on 16 vCPUs (AMD EPYC, Intel Xeon).", "HSE06 single point in VASP, 4 runs (165 atoms): 1,781 to 2,546 s each on 16 vCPUs (AMD EPYC)."]}